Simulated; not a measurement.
{"formula": "NiN2S2", "space_group": "C2/m", "property": "Bader charges", "method": {"name": "r²SCAN+rVV10, with Bader's analysis of the density", "program": "our DFT code", "known_error": "In our tests on over 100 crystals, our DFT code's and VASP's mean charges of an element differed by 0.01 e in the median, and by about 0.3 e at most, in perchlorates, where our DFT code's match a calculation with all the electrons."}, "notes": ["A Bader charge is not an oxidation state: in a salt it's usually smaller, and in an alloy it also counts how the atoms share the space.", "Our own script averages the atoms' charges, and gives any maximum of the density on a bond between two like atoms of a non-metal or metalloid to those atoms."], "caution": "The crystal's structure or ground state is in some doubt; see the notes after the results.", "values": {"mean_charges_e": {"Ni": 0.75, "N": -0.01, "S": -0.37}, "mean_basin_volumes_Å3": {"Ni": 9.0, "N": 17.3, "S": 23.2}}, "structure": {"cell": {"a": 5.747, "b": 3.312, "c": 9.557, "beta": 82.75}, "sites": [["Ni", "2a", 0, 0, 0], ["N", "4i", 0.5494, 0, 0.4472], ["S", "4i", 0.3071, 0, 0.1243]], "relaxed_in": "r²SCAN+rVV10", "starting_structure": "a calculated one from the Alexandria database"}, "ground_state": {"method": "r²SCAN+rVV10", "program": "our DFT code", "energy_above_hull_meV_per_atom": 96, "magnetic_order": "none"}, "notes_on_the_results": {"notes": ["The remaining notes are on the crystal's structure and ground state.", "The crystal's relaxation moved far from the starting structure.", "At its size, the gap in r²SCAN+rVV10 is typically 20 to 40% too narrow, by our tests, and can be under half the real one."]}, "run_times": {"this_property": ["Our DFT code, r²SCAN+rVV10 single point with Bader charges (5 atoms, 484 k-points): 14 s on 4 vCPUs (AMD EPYC)."]}}